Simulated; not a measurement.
{"formula": "Ca9O2F14", "space_group": "P-3", "property": "electric field gradients and quadrupole couplings", "method": {"name": "r²SCAN", "program": "dft", "known_error": "In our tests on 74 crystals, 83 quadrupole couplings of various elements lay typically 10% from the measured ones, and within 25% four times in five, though small ones can be far off."}, "notes": ["The gradients are for atoms at rest. Vzz is the tensor's principal value of largest size. A coupling is the size of eQVzz/h, for the isotope's tabulated quadrupole moment Q (Stone, IAEA, INDC(NDS)-0833, 2021). A site's number counts its element's sites in the structure's order.", "The remaining notes are on the crystal's structure and ground state.", "The gap of a halide in r²SCAN is typically 25 to 35% too narrow, by our tests."], "structure": {"cell": {"a": 6.71, "c": 9.316}, "sites": [["Ca", "1a", 0, 0, 0], ["Ca", "2d", "1/3", "2/3", 0.0259], ["Ca", "6g", 0.0464, 0.3489, 0.3385], ["O", "2d", "1/3", "2/3", 0.2572], ["F", "2c", 0, 0, 0.2553], ["F", "6g", 0.043, 0.6878, 0.9088], ["F", "6g", 0.0613, 0.3761, 0.5901]], "relaxed_in": "r²SCAN", "starting_structure": "a calculated one from the Alexandria database"}, "values": {"sites": {"Ca1": {"Vzz_1e21_V_per_m2": -0.59, "asymmetry": 0.0, "isotope": "43Ca", "quadrupole_coupling_size_MHz": 0.587, "highest_NQR_line_MHz": 0.126}, "Ca2": {"Vzz_1e21_V_per_m2": -2.78, "asymmetry": 0.0, "isotope": "43Ca", "quadrupole_coupling_size_MHz": 2.75, "highest_NQR_line_MHz": 0.589}, "Ca3": {"Vzz_1e21_V_per_m2": -4.81, "asymmetry": 0.68, "isotope": "43Ca", "quadrupole_coupling_size_MHz": 4.74, "highest_NQR_line_MHz": 0.967}, "O": {"Vzz_1e21_V_per_m2": 0.49, "asymmetry": 0.0, "Vzz_axis": "along c (towards a neighbouring Ca)", "isotope": "17O", "quadrupole_coupling_size_MHz": 0.306, "highest_NQR_line_MHz": 0.092}, "F1": {"Vzz_1e21_V_per_m2": 1.03, "asymmetry": 0.0}, "F2": {"Vzz_1e21_V_per_m2": 1.06, "asymmetry": 0.72}, "F3": {"Vzz_1e21_V_per_m2": 1.29, "asymmetry": 0.54}}}, "ground_state": {"method": "r²SCAN", "program": "dft", "energy_above_hull_meV_per_atom": 44, "magnetic_order": "none"}, "notes_on_the_results": {"notes": ["By Löwdin's projections, O's p orbital along the axis of Vzz holds 1.68 electrons, and the two across it 1.69 each on average. These counts move charge from anions to cations, so they compare only between sites with like neighbours, and to about 0.03 electron. In our tests an imbalance of under 0.2 electron followed the gradient poorly."]}, "run_times": {"this_property": ["r²SCAN single point with electric field gradients (25 atoms, 150 k-points): 9 s on 16 vCPUs (AMD EPYC).", "r²SCAN single point (25 atoms, 150 k-points): 12 s on 16 vCPUs (AMD EPYC).", "Together these used 5.6 vCPU-minutes."]}}